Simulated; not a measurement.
{"formula": "RbCaZnCl5", "space_group": "C2/c", "property": "effective masses", "method": {"name": "r²SCAN+rVV10 without spin–orbit coupling or phonons, as the bare bands' conductivity masses, averaged over each edge's carriers at 300 K", "program": "The DFT code and BoltzTraP2 26.3.1", "known_error": "We have no test on bands as narrow as its holes', whose masses depend strongly on the functional, and whose real carriers often hop as small polarons, while in our tests the electrons' masses of 12 semiconductors were 8% off HSE06's."}, "notes": ["A carrier's mass is the harmonic mean over directions.", "The distance to the next band is the least at one k-point, among the states within 0.1 eV of the edge.", "The remaining notes are on the crystal's structure and ground state.", "The gap of a halide in r²SCAN+rVV10 is typically 25 to 35% too narrow, by our tests."], "structure": {"cell": {"a": 8.867, "b": 11.939, "c": 9.561, "beta": 113.05}, "sites": [["Rb", "4e", 0, 0.3499, 0.25], ["Ca", "4a", 0, 0, 0], ["Zn", "4e", 0, 0.686, 0.25], ["Cl", "4e", 0, 0.0869, 0.25], ["Cl", "8f", 0.1157, 0.2094, 0.6209], ["Cl", "8f", 0.1808, 0.4244, 0.9357]], "relaxed_in": "r²SCAN+rVV10", "starting_structure": "a calculated one from the Alexandria database"}, "values": {"electron_mass_mₑ": 0.5, "electron_masses_by_direction_mₑ": {"along b": 0.46, "at 13° from [101]": 0.48, "at 8° from [10−1]": 0.57}, "electron_density_of_states_mass_mₑ": 0.49, "effective_density_of_conduction_states_at_300_K_per_cm3": 8.5e+18, "conduction_bottom_at": "Γ", "distance_to_the_next_conduction_band_eV": 0.9, "hole_mass_mₑ": 4.8, "hole_masses_by_direction_mₑ": {"at 2° from [101]": 2.8, "at 2° from [10−1]": 7.5, "along b": 8.0}, "hole_density_of_states_mass_mₑ": 4.8, "effective_density_of_valence_states_at_300_K_per_cm3": 2.6e+20, "valence_top_at": "Γ", "distance_to_the_next_valence_band_eV": 0.0}, "ground_state": {"method": "r²SCAN+rVV10", "program": "dft", "energy_above_hull_meV_per_atom": 17, "magnetic_order": "none"}, "run_times": {"this_property": ["r²SCAN+rVV10 single point with band energies, 5 runs (16 atoms, 3×3×3 k-mesh): from 5 s (bands at 39 k-points) to 26 s (bands at 320 k-points) on 16 vCPUs, summing to 71 s.", "r²SCAN+rVV10 single point with band energies (16 atoms, 3×3×3 k-mesh, bands at 9 k-points): 18 s on 4 vCPUs (Intel Xeon).", "BoltzTraP2, band interpolation and Boltzmann transport (16 atoms, 11 bands, 312 irreducible k-points): 14 s on 4 vCPUs (AMD EPYC).", "Together these used 21 vCPU-minutes."]}}